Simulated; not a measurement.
{"formula": "LaNiRhSbP", "space_group": "P4/nmm", "property": "Bader charges", "method": {"name": "r²SCAN, with Bader's analysis of the density", "program": "our DFT code", "known_error": "In our tests on over 100 crystals, our DFT code's and VASP's mean charges of an element differed by 0.01 e in the median, and by about 0.3 e at most, in perchlorates, where our DFT code's match a calculation with all the electrons."}, "notes": ["A Bader charge is not an oxidation state: in a salt it's usually smaller, and in an alloy it also counts how the atoms share the space.", "Our own script averages the atoms' charges, and gives any maximum of the density on a bond between two like atoms of a non-metal or metalloid to those atoms.", "Electrons between the atoms, as in an electride, count as an atom's unless the density has a maximum there.", "The values leave out spin–orbit coupling."], "structure": {"origin_choice": 2, "cell": {"a": 4.364, "c": 9.882}, "sites": [["La", "2c", 0.25, 0.25, 0.2675], ["Ni", "2a", 0.75, 0.25, 0], ["Rh", "2c", 0.25, 0.25, 0.5947], ["Sb", "2c", 0.25, 0.25, 0.8681], ["P", "2b", 0.75, 0.25, 0.5]], "relaxed_in": "r²SCAN", "starting_structure": "a calculated one from the Open Quantum Materials Database"}, "values": {"mean_charges_e": {"La": 1.58, "Ni": -0.29, "Rh": -0.48, "Sb": -0.4, "P": -0.41}, "mean_basin_volumes_Å3": {"La": 21.0, "Ni": 15.2, "Rh": 17.5, "Sb": 24.4, "P": 16.0}}, "ground_state": {"method": "r²SCAN", "program": "our DFT code", "energy_above_hull_meV_per_atom": 23, "magnetic_order": "none"}, "run_times": {"this_property": ["Our DFT code, r²SCAN single point with Bader charges (10 atoms, 486 k-points): 25 s on 4 vCPUs (AMD EPYC)."]}}